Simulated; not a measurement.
{"formula": "Ba4Pb2Zn4B14O31", "space_group": "P1", "property": "refractive index and optical absorption", "method": {"name": "r²SCAN by independent particles, moved to HSE06's gap, without excitons, local fields, phonons or spin–orbit coupling", "program": "dft", "known_error": "In our tests on 54 crystals with direct gaps over 1.2 eV, it missed the refractive index measured below the gap by 3% on average, while Abbe numbers were about a quarter too high, and absorption near the edge was often only half the measured."}, "notes": ["If p, d or f levels of Pb form a band edge, spin–orbit coupling mixes them, which can shrink the spread between polarisations.", "The onsets share the error of HSE06's gap. In our tests on 56 compounds of Tl, Pb or Bi, HSE06 without spin–orbit coupling missed the measured gap by 0.5 eV on average, and was usually too wide.", "Coordinates of k are in the reciprocal axes of the conventional cell.", "The remaining notes are on the crystal's structure and ground state.", "The gap in r²SCAN is typically 20 to 30% too narrow, by our tests.", "With spin–orbit coupling a gap in r²SCAN is usually too narrow, so it needn't be nearer the real one than the gap without."], "caution": "Some of these results are doubtful; see the notes after them.", "values": {"refractive_index_at_long_wavelengths": 1.74, "electronic_permittivity": 3.02, "refractive_index_at_589_nm": 1.76, "refractive_index_at_589_nm_by_polarisation": {"at 35° from c": 1.71, "at 28° from a": 1.77, "at 21° from b": 1.79}, "birefringence_at_long_wavelengths": 0.076, "birefringence_at_589_nm": 0.083, "abbe_number": 45, "onset_of_direct_absorption_at_1_per_μm_eV": 5.1, "onset_above_band_gap_eV": 0.17, "onset_of_direct_absorption_at_10_per_μm_eV": 5.25, "direct_absorption_at_589_nm_per_μm": 0, "efficiency_of_an_ideal_solar_cell_0.5_μm_thick_by_direct_absorption_percent": 0.0}, "structure": {"cell": {"a": 7.021, "b": 7.063, "c": 16.114, "alpha": 79.03, "beta": 82.62, "gamma": 60.36}, "sites": [["Ba", "1a", 0, 0, 0], ["Ba", "1a", 0.0173, 0.5665, 0.2492], ["Ba", "1a", 0.2805, 0.4159, 0.837], ["Ba", "1a", 0.7466, 0.1512, 0.3991], ["Pb", "1a", 0.431, 0.0267, 0.616], ["Pb", "1a", 0.6815, 0.4341, 0.6222], ["Zn", "1a", 0.067, 0.4772, 0.4699], ["Zn", "1a", 0.3509, 0.2845, 0.0743], ["Zn", "1a", 0.6619, 0.2845, 0.1733], ["Zn", "1a", 0.9578, 0.0899, 0.7819], ["B", "1a", 0.1161, 0.5362, 0.6315], ["B", "1a", 0.1263, 0.9665, 0.2141], ["B", "1a", 0.2413, 0.7678, 0.4169], ["B", "1a", 0.3597, 0.044, 0.4248], ["B", "1a", 0.3768, 0.0835, 0.2616], ["B", "1a", 0.3916, 0.919, 0.8274], ["B", "1a", 0.5024, 0.8721, 0.0155], ["B", "1a", 0.5124, 0.6952, 0.2337], ["B", "1a", 0.6298, 0.6465, 0.4238], ["B", "1a", 0.6397, 0.4833, 0.9874], ["B", "1a", 0.6606, 0.5243, 0.8238], ["B", "1a", 0.7813, 0.7981, 0.8325], ["B", "1a", 0.8879, 0.6009, 0.0366], ["B", "1a", 0.9412, 0.9554, 0.6248], ["O", "1a", 0.078, 0.5652, 0.0642], ["O", "1a", 0.083, 0.7273, 0.3994], ["O", "1a", 0.0883, 0.7348, 0.6492], ["O", "1a", 0.1536, 0.1107, 0.2495], ["O", "1a", 0.1866, 0.0852, 0.8373], ["O", "1a", 0.1923, 0.9701, 0.4342], ["O", "1a", 0.3037, 0.3544, 0.6618], ["O", "1a", 0.3059, 0.7565, 0.2063], ["O", "1a", 0.3247, 0.1905, 0.4848], ["O", "1a", 0.336, 0.0792, 0.0166], ["O", "1a", 0.3683, 0.1588, 0.3408], ["O", "1a", 0.4099, 0.2319, 0.1947], ["O", "1a", 0.4397, 0.722, 0.8066], ["O", "1a", 0.4595, 0.6004, 0.4173], ["O", "1a", 0.4691, 0.7183, 0.9884], ["O", "1a", 0.5469, 0.8482, 0.2607], ["O", "1a", 0.5629, 0.9653, 0.8328], ["O", "1a", 0.5809, 0.8458, 0.4429], ["O", "1a", 0.6044, 0.3346, 0.0537], ["O", "1a", 0.6515, 0.4082, 0.9078], ["O", "1a", 0.6773, 0.4866, 0.2336], ["O", "1a", 0.6986, 0.3779, 0.764], ["O", "1a", 0.7087, 0.8124, 0.0424], ["O", "1a", 0.7624, 0.0444, 0.5769], ["O", "1a", 0.8293, 0.5965, 0.8153], ["O", "1a", 0.8351, 0.4784, 0.4157], ["O", "1a", 0.8615, 0.4554, 0.0018], ["O", "1a", 0.9338, 0.0024, 0.189], ["O", "1a", 0.9411, 0.8382, 0.8487], ["O", "1a", 0.967, 0.5333, 0.5862], ["O", "1a", 0.9858, 0.0977, 0.657]], "relaxed_in": "r²SCAN", "starting_structure": "a calculated one from the Materials Project"}, "ground_state": {"method": "r²SCAN", "program": "dft", "energy_above_hull_meV_per_atom": 0, "magnetic_order": "none"}, "notes_on_the_results": {"notes": ["Every transition is moved up by 0.82 eV, which makes the least direct gap 5.10 eV, as in HSE06. The band gap in HSE06 is 4.93 eV, and without phonons nothing is absorbed between the two.", "The transition across r²SCAN's least direct gap, at a point near k = (0.47, 0.2, 0.61), is allowed: its Kane energy 2|p|²/m is 1.16 eV, as a mean over polarisations.", "Some polarisation reaches 1 per μm at 5.10 eV, and at 5.66 eV all of them do, a spread of 0.55 eV. The first polarisation lies at 18° from b and the last at 28° from c, 85° apart.", "Up to 12 eV, the mean ε₂, smoothed by 0.1 eV, has peaks of 0.75 at 5.3 eV and 2.9 at 9.4 eV.", "Spin–orbit coupling, which is left out, narrows the least direct gap by 0.30 eV, and may move the onsets by as much.", "The remaining notes are on the crystal's structure and ground state.", "The ground state's band edges weren't searched for again with spin–orbit coupling, so its gap with that may be too wide."]}, "run_times": {"this_property": ["HSE06 single point with band energies (55 atoms, 12 k-points, bands at 8 k-points): 96 s on 32 vCPUs (AMD EPYC).", "r²SCAN single point with independent-particle optics (55 atoms, 32 k-points, 16-point k-mesh for the optics, 344 bands, k·p interpolation between the k-points): 81 s on 16 vCPUs (AMD EPYC).", "r²SCAN single point with independent-particle optics (55 atoms, 32 k-points, 1 k-point for the optics, 110 empty bands): 68 s on 16 vCPUs (AMD EPYC).", "Together these used 91 vCPU-minutes."]}}